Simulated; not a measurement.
{"formula": "TlPb2LaBr8", "space_group": "P2/m", "property": "relaxed structure and formation energy", "method": {"name": "r²SCAN+rVV10", "program": "dft"}, "notes": ["A learned potential took the relaxation's first steps, and DFT finished it. No distortion of lower symmetry was looked for, except any that an order of spins or orbitals brings, so the crystal may be unstable against one.", "The values with spin–orbit coupling rest on a further run, with no atom moved. All the others leave it out. In our tests on four compounds of Pb, formation energies lay 0.12 eV per atom below measured enthalpies on average without the coupling, and 0.03 below with it.", "The hull is built from a list of measured and predicted phases of these elements, in the same method. Most of those were relaxed by a learned potential and then loosely by DFT, which in a few left the potential's cell as it was.", "Without spin–orbit coupling, which lowers free atoms of Tl, Pb, Bi and Po, the cohesive energy is too high.", "A label such as Br1 counts that element's sites, in the structure's order.", "Our list of phases has no other structure of this formula, so none was compared.", "Without spin–orbit coupling, the gap in r²SCAN+rVV10 of a halide of Tl or Pb is typically about 10% too narrow.", "With spin–orbit coupling a gap in r²SCAN+rVV10 is usually too narrow, so it needn't be nearer the real one than the gap without."], "values": {"formation_energy_eV_per_atom": -1.377, "energy_above_hull_meV_per_atom": 91, "cohesive_energy_eV_per_atom": 3.43, "band_gap_eV": 3.0, "gap_is_direct": false, "least_direct_gap_eV": 3.38, "density_g_per_cm3": 5.16, "volume_Å3_per_atom": 37.44, "magnetic_order": "none", "formation_energy_with_spin_orbit_eV_per_atom": -1.314, "band_gap_with_spin_orbit_eV": 2.46, "least_direct_gap_with_spin_orbit_eV": 2.77, "dimensions_of_bonding": 3, "is_polar": false, "nearest_neighbours_Å": {"La–Br": 2.93, "Pb–Br": 2.94, "Tl–Br": 3.22}, "neighbours": {"Tl": "6 Br (2 at 3.22 and 4 at 3.23 Å) [TlBr₆ octahedron, angles 79 to 101°]", "Pb": "6 Br (2 at 2.94, 2 at 3.02 and 2 at 3.16 Å) [PbBr₆ octahedron, angles 81 to 97°]", "La": "6 Br (4 at 2.93 and 2 at 2.97 Å) [LaBr₆ octahedron]", "Br1": "2 Pb at 2.94 Å and 1 Tl at 3.22 Å", "Br2": "1 La at 2.97 Å and 2 Pb at 3.16 Å", "Br3": "1 La at 2.93 Å, 1 Pb at 3.02 Å and 1 Tl at 3.23 Å"}, "lowest_mixture_of_other_formulas": [{"formula": "TlPb2Br5", "space_group": "P2_1/c", "share_of_atoms": 0.667, "formation_energy_eV_per_atom": -1.051, "structure_is_from": "the Materials Project"}, {"formula": "LaBr3", "space_group": "P6_3/m", "share_of_atoms": 0.333, "formation_energy_eV_per_atom": -2.301, "structure_is_from": "the Materials Project"}], "energy_above_that_mixture_meV_per_atom": 91}, "structure": {"cell": {"a": 6.872, "b": 9.162, "c": 7.136, "beta": 90.55}, "sites": [["Tl", "1a", 0, 0, 0], ["Pb", "2l", 0.5, 0.2446, 0.5], ["La", "1b", 0, 0.5, 0], ["Br", "2m", 0.2554, 0, 0.6245], ["Br", "2n", 0.2378, 0.5, 0.6543], ["Br", "4o", 0.2599, 0.2719, 0.1451]], "relaxed_in": "r²SCAN+rVV10", "before_relaxation": {"source": "a calculated one from the Alexandria database", "space_group": "P2/m", "cell": {"a": 6.981, "b": 9.332, "c": 7.363, "beta": 90.65}, "sites": [["Tl", "1a", 0, 0, 0], ["Pb", "2l", 0.5, 0.2451, 0.5], ["La", "1b", 0, 0.5, 0], ["Br", "2m", 0.2696, 0, 0.6358], ["Br", "2n", 0.2495, 0.5, 0.6719], ["Br", "4o", 0.2447, 0.2746, 0.1598]]}}, "notes_on_the_results": {"notes": ["Through its 6 Br, Tl shares edges with 2 La, and corners with 8 Pb. Through its 6 Br, Pb shares edges with 2 Pb, and corners with 4 Tl and 4 La. Through its 6 Br, La shares edges with 2 Tl, and corners with 8 Pb.", "The formation energy is relative to hcp Tl, fcc Pb, double hcp La and solid Br₂.", "No moments survive from a start with parallel spins.", "The band gap is indirect, from a point near k = (0.13, 0.5, −0.09) to a point near k = (0.34, 0, 0.01). The least direct gap lies at a point near k = (0.14, 0.5, −0.09). Here k is in the reciprocal axes of the conventional cell."], "on_the_method": {"known_error": "On compounds with a large volume per atom in our tests, it missed measured formation enthalpies by 0.06 eV per atom and volumes by 1.7% on average. Its competing phases and elements may have used any of our builds. Put on one zero, their energies agreed within 0.13 meV per atom in nine of ten, but about one magnetic run in fifty ended in another state."}}, "run_times": {"relaxation_and_ground_state": ["The learned potential PET-MAD, first guess at the structure, which DFT may not use (12 atoms): 7 s on 4 vCPUs (AMD EPYC).", "r²SCAN+rVV10 single point, 2 runs (12 atoms): 13 s (16 k-points) and 41 s (24 k-points, spin-polarised) on 4 vCPUs (Intel Xeon).", "r²SCAN+rVV10 relaxation, 2 runs (12 atoms): 10 s (96 k-points, 2 steps) and 12 s (24 k-points, 7 steps) on 16 vCPUs (Intel Xeon).", "r²SCAN+rVV10 single point with band energies, 3 runs (12 atoms, 24 k-points): from 7 s (bands at 66 k-points) to 8 s (bands at 30 k-points) on 16 vCPUs (Intel Xeon), summing to 22 s.", "r²SCAN+rVV10 single point with band energies (12 atoms, 24 k-points, bands at 10 k-points): 18 s on 4 vCPUs (Intel Xeon).", "r²SCAN+rVV10+SOC single point with band energies, 2 runs (12 atoms, 16 k-points): 23 s (bands at 16 k-points) and 27 s (with a search for the band edges over many further k-points) on 16 vCPUs (Intel Xeon).", "Together these used 30 vCPU-minutes."]}}